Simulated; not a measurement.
{"formula": "CeMn2Ge4O12", "space_group": "P4/nbm", "property": "a calculation that gave no result", "of": {"calculation": "the dielectric response"}, "method": {"name": "the dielectric response, for the crystal as relaxed in r²SCAN+U (U = 1 eV on Ce and 1.7 eV on Mn)", "program": "dft"}, "notes": ["Perturbation theory here doesn't take r²SCAN+U with spin. So this calculation moves atoms for the vibrations and the Born charges, and takes the electronic permittivity from HSE06, or failing that from PBEsol. It also repeats the whole in PBEsol, for comparison.", "The remaining notes are on the crystal's structure and ground state.", "In our tests on oxides of divalent Mn or Ni, the gap in r²SCAN with a U was mostly too narrow, by up to 1.8 eV.", "r²SCAN+U can choose the wrong magnetic order, or give one to a crystal that really has none."], "structure": {"origin_choice": 2, "cell": {"a": 9.876, "c": 4.912}, "sites": [["Ce", "2a", 0.25, 0.25, 0], ["Mn", "4e", 0, 0, 0], ["Ge", "8l", 0.5245, 0.25, 0.5], ["O", "8m", 0.1303, 0.8697, 0.3279], ["O", "16n", 0.0633, 0.1658, 0.2451]], "relaxed_in": "r²SCAN+U (U = 1 eV on Ce and 1.7 eV on Mn)", "starting_structure": "a calculated one from the Materials Project"}, "ground_state": {"method": "r²SCAN+U", "program": "dft", "energy_above_hull_meV_per_atom": 0, "magnetic_order": "antiferromagnetic"}, "notes_on_the_results": {"notes": ["It was stopped before it finished."]}, "run_times": {"this_calculation": ["r²SCAN+U finite-difference Γ-point phonons with their ground state, unfinished (76 atoms, 54 k-points, spin-polarised): 7.4 h on 16 vCPUs (Intel Xeon)."]}}